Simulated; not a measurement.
{"formula": "Ca5Zn3", "space_group": "P4/mmm", "property": "orbital make-up of the electronic states", "method": {"name": "r²SCAN, with Löwdin's projections of the states", "program": "our DFT code", "known_error": "In our tests on 61 crystals, our DFT code and VASP agreed within 0.05 eV on a centre and 1 point on a share nine times in ten, but another choice of orbitals often changes a share by 10 to 60% of itself, and typically moves a centre by 0.1 eV, or by 0.3 for an early metal's d and 0.7 for a metal's p."}, "notes": ["Our DFT code projects the states on free atoms' orbitals, made orthogonal by Löwdin's method, and our own script averages over energy, so counts and shares are approximate.", "A shell's centre is the mean energy of the middle 80% of its filled states, over all its element's atoms, and its marks are the means around their 10% and 90% points. Its count includes its share of the bonds, so a formally empty shell has one too.", "In our tests against measurement (in arXiv:1505.05245 and arXiv:2007.11150), r²SCAN put the d states of Zn and Cd 1.6 to 3.2 eV too high.", "Energies are from the Fermi level, and states are counted down to −17 eV. A shell may have gaps between its marks, so its centre is a mean and needn't be a level. Weight in a distant band can pull a mark far out, and the centre too.", "Densities of states are of both spins, and are converged to about 5%, except beside narrow peaks and in dips. Those at the Fermi level are averaged over about 0.1 eV, so beside a steep edge they take in its tail.", "The empty d shell of Ca is projected on for the shares, and not for the counts.", "The d shell of Ca is wide enough to take in part of the neighbours' states, so its weight at the Fermi level can be too high."], "caution": "Some of these results are doubtful; see the notes after them.", "values": {"filled_shells": {"Zn 3d": {"electrons_per_atom": 10.0, "centre_eV": -7.15, "lower_mark_eV": -7.2, "upper_mark_eV": -7.1}}, "states_at_the_fermi_level_per_eV_per_atom": 0.79, "mean_states_per_eV_per_atom_in_ranges_from_the_fermi_level": {"−1.5 to 0 eV": 0.62, "−0.3 to 0 eV": 0.76, "0 to 0.3 eV": 0.68, "0 to 1.5 eV": 0.72}, "shares_at_the_fermi_level_percent": {"Ca 3d": 60, "the rest": 40}, "states_at_the_fermi_level_per_eV_per_atom_of_its_element": {"Ca 3d": 0.75, "Zn 3d": 0.007}}, "structure": {"cell": {"a": 3.693, "c": 16.878}, "sites": [["Ca", "1a", 0, 0, 0], ["Ca", "2g", 0, 0, 0.2126], ["Ca", "2h", 0.5, 0.5, 0.3948], ["Zn", "1b", 0, 0, 0.5], ["Zn", "2h", 0.5, 0.5, 0.1085]], "relaxed_in": "r²SCAN", "starting_structure": "a calculated one from the Alexandria database"}, "ground_state": {"method": "r²SCAN", "program": "our DFT code", "energy_above_hull_meV_per_atom": 2, "magnetic_order": "none"}, "notes_on_the_results": {"notes": ["Within 1.5 eV of the Fermi level the density of states, per eV and atom and averaged over about 0.1 eV, is highest (1.20) at +1.30 eV. Within 1.5 eV of the Fermi level it is lowest (0.37) at −1.15 eV.", "The rest of the states lies in shells that aren't named, such as most elements' outer s, or in no orbital, as between the atoms. At the Fermi level it is so large that the named shells are a poor description. Most metals' empty p shells aren't projected on, so their neighbours' counts and shares take in part of that weight."]}, "run_times": {"this_property": ["Our DFT code, r²SCAN single point with density of states, 2 runs (8 atoms, 300 k-points, 1,296-point k-mesh for the density of states): 14 to 16 s each on 16 vCPUs (AMD EPYC).", "Of these, the runs added for the analysis of the shells (methods run: r²SCAN) used 3.7 vCPU-minutes.", "Of these, the runs added for the analysis of the Fermi level (methods run: r²SCAN) used 4.3 vCPU-minutes.", "A calculation may also rest on runs that weren't added for it."]}}